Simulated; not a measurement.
{"formula": "Sr2La6Cu3IrO16", "space_group": "C2/m", "property": "Bader charges", "method": {"name": "r²SCAN+U (U = 3 eV on Cu), with Bader's analysis of the density", "program": "our DFT code", "known_error": "In our tests on over 100 crystals, our DFT code's and VASP's mean charges of an element differed by 0.01 e in the median, and by about 0.3 e at most, in perchlorates, where our DFT code's match a calculation with all the electrons."}, "notes": ["Sites are numbered by element in the order of the structure's list, and are given only where an element's atoms differ by 0.05 e or more.", "A Bader charge is not an oxidation state: in a salt it's usually smaller, and in an alloy it also counts how the atoms share the space.", "Our own script averages the atoms' charges, and gives any maximum of the density on a bond between two like atoms of a non-metal or metalloid to those atoms.", "The values leave out spin–orbit coupling.", "The remaining notes are on the crystal's structure and ground state.", "The magnetic orders were compared without spin–orbit coupling, which is strong on Ir, and can change which is lowest.", "r²SCAN+U can choose the wrong magnetic order, or give one to a crystal that really has none.", "Where Cu is beyond divalent, the gap and the moments can be false: r²SCAN with a U gave both to LaCuO₃, whose films are paramagnetic metals (Wang et al., arXiv:2504.07369, 2025)."], "caution": "The crystal's structure or ground state is in some doubt; see the notes after the results.", "values": {"mean_charges_e": {"Sr": 1.58, "La": 2.11, "Cu": 1.17, "Ir": 1.69, "O": -1.31}, "charges_of_unlike_sites_e": {"O1": -1.29, "O2": -1.42, "O3": -1.38, "O4": -1.4, "O5": -1.28, "O6": -1.23}, "mean_basin_volumes_Å3": {"Sr": 16.1, "La": 18.2, "Cu": 8.4, "Ir": 11.7, "O": 12.9}}, "structure": {"cell": {"a": 17.071, "b": 5.377, "c": 10.974, "beta": 130.07}, "sites": [["Sr", "4i", 0.3635, 0, 0.378], ["La", "4i", 0.1394, 0, 0.3836], ["La", "4i", 0.1421, 0, 0.9095], ["La", "4i", 0.3562, 0, 0.852], ["Cu", "2a", 0, 0, 0], ["Cu", "4i", 0.5013, 0, 0.754], ["Ir", "2c", 0, 0, 0.5], ["O", "4i", 0.1589, 0, 0.6259], ["O", "4i", 0.1814, 0, 0.1728], ["O", "4i", 0.3091, 0, 0.0146], ["O", "4i", 0.3162, 0, 0.5709], ["O", "8j", 0.0054, 0.2526, 0.1285], ["O", "8j", 0.0218, 0.2489, 0.6509]], "relaxed_in": "r²SCAN+U (U = 3 eV on Cu)", "starting_structure": "a calculated one from the Materials Project"}, "ground_state": {"method": "r²SCAN+U", "program": "our DFT code", "energy_above_hull_meV_per_atom": 36, "magnetic_order": "ferrimagnetic", "kind_of_order_is_decided_in_this_method": false}, "notes_on_the_results": {"notes": ["The remaining notes are on the crystal's structure and ground state.", "The lowest calculated mixture of competing phases rests on the fitted energy of Cu, with which that metal's compounds are usually off by 0.1 eV for each of its atoms, and seldom by over 0.3. Alloys and other metal-rich compounds of Cu are left out in r²SCAN+U, and one of them might lower the mixture.", "The magnetic order is undecided, since the lowest states are too close to rank with confidence.", "The crystal has moments on Ir, which has no U, and in our tests on such compounds the gap in r²SCAN+U was typically a third of HSE06's."]}, "run_times": {"this_property": ["Our DFT code, r²SCAN+U single point with Bader charges (28 atoms, 120 k-points, spin-polarised): 2.1 min on 16 vCPUs (Intel Xeon)."]}}